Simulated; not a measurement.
{"formula": "Sr6As2NS", "space_group": "P2_1/c", "property": "band gap", "method": {"name": "HSE06, without phonons or spin–orbit coupling", "program": "dft", "known_error": "In our tests HSE06 left no gap in two magnets that are measured to have one of about 1 eV or more."}, "notes": ["The calculation keeps the crystal's symmetry, so it could miss a gap that needs orbitals or charges to order, or atoms to pair."], "caution": "The crystal's structure or ground state is in some doubt; see the notes after the results.", "structure": {"cell": {"a": 7.08, "b": 7.965, "c": 12.489, "beta": 124.22}, "sites": [["Sr", "4e", 0.1144, 0.042, 0.2337], ["Sr", "4e", 0.2284, 0.7085, 0.0604], ["Sr", "4e", 0.3596, 0.175, 0.059], ["As", "4e", 0.2889, 0.0926, 0.7487], ["N", "2a", 0, 0, 0], ["S", "2d", 0.5, 0, 0.5]], "relaxed_in": "r²SCAN+rVV10", "starting_structure": "a calculated one from the Alexandria database"}, "values": {"band_gap_eV": 0.0}, "ground_state": {"method": "r²SCAN+rVV10", "program": "dft", "energy_above_hull_meV_per_atom": 77, "band_gap_eV": 0.0, "magnetic_order": "ferromagnetic", "kind_of_order_is_decided_in_this_method": false}, "notes_on_the_results": {"notes": ["The valence and conduction bands overlap, by at least 0.49 eV.", "Neither spin has a gap at the Fermi level in HSE06.", "The remaining notes are on the crystal's structure and ground state.", "The magnetic order is undecided, since a rougher run with opposed spins, which are slight within the atomic spheres, ended near or below parallel spins and wasn't followed up. DFT often gives a metal weak moments that the real one lacks, so this one's may not be real."]}, "run_times": {"this_property": ["HSE06 single point with band energies (20 atoms, 36 k-points, bands at 10 k-points, spin-polarised): 85 s on 32 vCPUs (Intel Xeon)."]}}